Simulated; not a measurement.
{"formula": "Y4Ga2O9", "space_group": "P2_1/c", "property": "band gap", "method": {"name": "HSE06, without phonons or spin–orbit coupling, but for the values that name the coupling", "program": "dft", "known_error": "In our tests on crystals other than halides to which it gave 4 to 6 eV, HSE06 missed 14 measured band gaps by 0.4 eV on average, nearly always too narrow, and 28 edges of absorption by as much, either way."}, "caution": "The crystal's structure or ground state is in some doubt; see the notes after the results.", "values": {"band_gap_eV": 5.33, "gap_type": "direct", "valence_top_at": "Γ", "conduction_bottom_at": "Γ", "least_direct_gap_eV": 5.33, "band_gap_with_spin_orbit_eV": 5.32}, "structure": {"cell": {"a": 7.379, "b": 10.587, "c": 11.321, "beta": 108.04}, "sites": [["Y", "4e", 0.0202, 0.102, 0.301], ["Y", "4e", 0.1624, 0.6188, 0.5848], ["Y", "4e", 0.3418, 0.1265, 0.9392], ["Y", "4e", 0.4791, 0.6158, 0.2198], ["Ga", "4e", 0.2091, 0.1725, 0.6244], ["Ga", "4e", 0.3431, 0.6694, 0.8923], ["O", "4e", 0.068, 0.2352, 0.4749], ["O", "4e", 0.0785, 0.5083, 0.3942], ["O", "4e", 0.2084, 0.744, 0.2517], ["O", "4e", 0.2118, 0.0051, 0.6529], ["O", "4e", 0.2328, 0.2438, 0.2716], ["O", "4e", 0.3041, 0.5064, 0.8405], ["O", "4e", 0.3675, 0.7346, 0.0456], ["O", "4e", 0.4315, 0.2559, 0.1123], ["O", "4e", 0.4358, 0.5068, 0.6082]], "relaxed_in": "r²SCAN", "starting_structure": "a calculated one from the Materials Project"}, "ground_state": {"method": "r²SCAN", "program": "dft", "energy_above_hull_meV_per_atom": 29, "band_gap_eV": 4.28, "magnetic_order": "none"}, "notes_on_the_results": {"notes": ["The gap with spin–orbit coupling is HSE06's, less the 0.01 eV that the coupling takes from the gap in r²SCAN on this structure.", "The remaining notes are on the crystal's structure and ground state.", "Learned potentials relaxed some other structures of this formula and put them higher, and DFT didn't calculate them, so one may still be lower."]}, "run_times": {"this_property": ["HSE06 single point with band energies (60 atoms, 6 k-points, bands at 6 k-points): 70 s on 32 vCPUs (Intel Xeon).", "r²SCAN+SOC single point with band energies (60 atoms, 12 k-points, with a search for the band edges over many further k-points): 78 s on 16 vCPUs (AMD EPYC).", "Together these used 58 vCPU-minutes.", "Of these, the runs added for a study of the band edges with spin–orbit coupling (methods run: r²SCAN+SOC) used 21 vCPU-minutes.", "A calculation may also rest on runs that weren't added for it."]}}